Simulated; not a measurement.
{"formula": "Na3Ba2US6", "space_group": "C2/m", "property": "orbital make-up of the electronic states", "method": {"name": "r²SCAN+rVV10, with Löwdin's projections of the states", "program": "our DFT code", "known_error": "In our tests on 61 crystals, our DFT code and VASP agreed within 0.05 eV on a centre and 1 point on a share nine times in ten, but another choice of orbitals often changes a share by 10 to 60% of itself, and typically moves a centre by 0.1 eV, or by 0.3 for an early metal's d and 0.7 for a metal's p."}, "notes": ["Our DFT code projects the states on free atoms' orbitals, made orthogonal by Löwdin's method, and our own script averages over energy, so counts and shares are approximate.", "A shell's centre is the mean energy of the middle 80% of its filled states, over all its element's atoms, and its marks are the means around their 10% and 90% points. Its count includes its share of the bonds, so a formally empty shell has one too.", "Energies are from the valence-band top, and states are counted down to −12 eV, or −17 for Ba 5p, U 6d and S 3p. A shell may have gaps between its marks, so its centre is a mean and needn't be a level. Weight in a distant band can pull a mark far out, and the centre too.", "In reality the 5f states of U are much changed by spin–orbit coupling and by correlation, which are left out, so their figures are only a rough guide.", "The shares of the highest filled and the lowest empty state are means over any states that are degenerate with them. Those within 0.3 eV can differ, since a flatter band nearby can outweigh that state.", "The rest of the states lies in shells that aren't named, such as most elements' outer s, or in no orbital, as between the atoms. Most metals' empty p shells aren't projected on, so their neighbours' counts and shares take in part of that weight.", "The empty d shell of Ba is projected on for the shares, and not for the counts.", "The d shells of Ba and U are wide enough to take in part of the neighbours' states, so their weight in the filled states can be too high.", "These states are calculated without spin–orbit coupling, which would split Ba 5p.", "The remaining notes are on the crystal's structure and ground state.", "A partly filled 5f shell has several states in r²SCAN, and a calculation can end in one that is up to 0.1 eV per atom above the lowest, with another gap and another ranking of the magnetic orders.", "The ground state's moments on uranium are the spins alone, without the orbital moments that spin–orbit coupling brings. The real moments on uranium, and their order, may be quite different, or they may vanish.", "r²SCAN puts the filled 5f levels of uranium too high and the empty ones too low, so the real gap may be much wider than r²SCAN's.", "With spin–orbit coupling a gap in r²SCAN+rVV10 is usually too narrow, so it needn't be nearer the real one than the gap without.", "r²SCAN+rVV10 can choose the wrong magnetic order, or give one to a crystal that really has none."], "values": {"filled_shells": {"Ba 5p": {"electrons_per_atom": 6.0, "centre_eV": -12.01, "lower_mark_eV": -12.7, "upper_mark_eV": -10.5}, "U 6d": {"electrons_per_atom": 2.7, "centre_eV": null, "lower_mark_eV": null, "upper_mark_eV": -1.9}, "U 5f": {"electrons_per_atom": 2.8, "centre_eV": -0.8, "lower_mark_eV": -1.7, "upper_mark_eV": 0.0}, "S 3p": {"electrons_per_atom": 5.0, "centre_eV": -1.67, "lower_mark_eV": -2.7, "upper_mark_eV": -0.8}}, "shares_within_0.3_eV_of_the_valence_band_top_percent": {"U 5f": 99}, "shares_within_0.3_eV_of_the_conduction_band_bottom_percent": {"U 5f": 69, "S 3p": 21, "Ba 5d": 4, "the rest": 5}, "shares_of_the_highest_filled_state_percent": {"U 5f": 100}, "shares_of_the_lowest_empty_state_percent": {"U 5f": 74, "S 3p": 15, "Ba 5d": 6, "the rest": 6}}, "structure": {"cell": {"a": 7.491, "b": 13.095, "c": 6.936, "beta": 111.24}, "sites": [["Na", "2a", 0, 0, 0], ["Na", "4g", 0, 0.3458, 0], ["Ba", "4h", 0, 0.1688, 0.5], ["U", "2d", 0, 0.5, 0.5], ["S", "4i", 0.2855, 0, 0.7268], ["S", "8j", 0.2236, 0.3568, 0.7433]], "relaxed_in": "r²SCAN+rVV10", "starting_structure": "a calculated one from the Alexandria database"}, "ground_state": {"method": "r²SCAN+rVV10", "program": "our DFT code", "energy_above_hull_meV_per_atom": 34, "magnetic_order": "antiferromagnetic"}, "notes_on_the_results": {"notes": ["Part of U 6d lies far down, among the s bands, which pull its lower mark down to −11.8 eV, and can pull its centre too, which comes out at −4.10 eV, so neither is given as a value.", "The highest energy at which Ba 5p holds most of the states is −11.88 eV, with no empty range between that and the next filled states."]}, "run_times": {"this_property": ["Our DFT code, r²SCAN+rVV10 single point with density of states, 2 runs (24 atoms, 48 k-points, 405-point k-mesh for the density of states, spin-polarised): 2.1 to 2.4 min each on 16 vCPUs (Intel Xeon).", "Of these, the runs added for the analysis of the shells (methods run: r²SCAN+rVV10) used 34 vCPU-minutes.", "Of these, the runs added for the analysis of the band edges (methods run: r²SCAN+rVV10) used 38 vCPU-minutes.", "A calculation may also rest on runs that weren't added for it."]}}